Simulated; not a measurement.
{"formula": "GdFeO3", "space_group": "Pnma", "property": "relaxed structure and formation energy", "method": {"name": "r²SCAN+U (U = 2.5 eV on Fe)", "program": "dft", "known_error": "On oxides and halides with a U in our tests, it missed measured formation enthalpies by 0.03 eV per atom and volumes by 1% on average. Its competing phases and elements may have used any of our builds. Put on one zero, their energies agreed within 0.13 meV per atom in nine of ten, but about one magnetic run in fifty ended in another state."}, "notes": ["A learned potential took the relaxation's first steps, and DFT finished it. No distortion of lower symmetry was looked for, except any that an order of spins or orbitals brings, so the crystal may be unstable against one.", "The hull is built from a list of measured and predicted phases of these elements, in the same method. Most of those were relaxed by a learned potential and then loosely by DFT, which in a few left the potential's cell as it was.", "The energies of the metals with a U, and of O₂, F₂ and Cl₂, each have a shift that is fitted to measured formation enthalpies.", "A label such as O1 counts that element's sites, in the structure's order.", "The formation energy is relative to ferromagnetic hcp Gd, Fe's fitted energy and O₂'s fitted energy.", "In our tests on oxides, the gap in r²SCAN with a U missed measured ones by 0.5 eV on average, and was about as often too wide as too narrow.", "r²SCAN+U can choose the wrong magnetic order, or give one to a crystal that really has none."], "caution": "Some of these results are doubtful; see the notes after them.", "values": {"formation_energy_eV_per_atom": -2.815, "energy_above_hull_meV_per_atom": 0, "band_gap_eV": 2.69, "gap_is_direct": true, "least_direct_gap_eV": 2.69, "density_g_per_cm3": 7.51, "volume_Å3_per_atom": 11.54, "magnetic_order": "antiferromagnetic", "kind_of_order_is_decided_in_this_method": false, "net_moment_μB_per_formula_unit": 0.0, "dimensions_of_bonding": 3, "is_polar": false, "nearest_neighbours_Å": {"Fe–O": 2.01, "Gd–O": 2.28}, "neighbours": {"Gd": "8 O at 2.28 to 2.71 Å [1 more O at 3.19 Å]", "Fe": "6 O (4 at 2.01 and 2 at 2.04 Å) [FeO₆ octahedron]", "O1": "2 Fe at 2.01 Å (146° apart) and 2 Gd at 2.28 and 2.35 Å", "O2": "2 Fe at 2.01 and 2.04 Å (147° apart) and 3 Gd (1 at 2.32, 1 at 2.53 and 1 at 2.71 Å)"}, "shortest_distances_of_other_pairs_Å": {"Gd–Fe": 3.12, "Gd–Gd": 3.76, "Fe–Fe": 3.84}, "lowest_mixture_of_other_formulas": [{"formula": "Gd3Fe5O12", "space_group": "Ia-3d", "share_of_atoms": 0.8, "formation_energy_eV_per_atom": -2.545, "structure_is_from": "the Materials Project"}, {"formula": "Gd2O3", "space_group": "Ia-3", "share_of_atoms": 0.2, "formation_energy_eV_per_atom": -3.81, "structure_is_from": "the Materials Project"}], "energy_above_that_mixture_meV_per_atom": -17}, "measured": ["Measured at an unlisted temperature: a = 5.609 Å, b = 7.669 Å and c = 5.349 Å (Blasco et al., Journal of Solid State Chemistry 179, 898, 2006; COD 1528359). The relaxed volume is 0.3% larger. In the measured cell, the relaxed fractional coordinates put every atom within 0.07 Å of its measured place.", "The measured magnetic order of its Fe atoms is antiferromagnetic, in a canted G-type pattern, by magnetisation measurements (quoted by Mendes et al., arXiv:2411.00770, 2024).", "The measured magnetic order of its Gd atoms is antiferromagnetic (quoted by Tarasenka et al., Small Methods, 2024).", "The measured Néel temperature of its Fe atoms is 661 K (quoted by Shin et al., Scientific Reports, 2023).", "The measured direction of the moments of its Fe atoms is along the 5.35 Å axis, below 2.5 K (quoted by Dey et al., arXiv:1909.05002, 2019).", "The measured hyperfine field of its Fe atoms is 54.9 T, at 10 K, by Mössbauer spectroscopy, on a powder (Scrimshire et al., Journal of Physics: Condensed Matter, 2018).", "The measured isomer shift of its Fe atoms is 0.36 mm/s, against α-iron, at 293 K, by Mössbauer spectroscopy, on a powder (Scrimshire et al., Journal of Physics: Condensed Matter, 2018).", "A real order can be non-collinear, or repeat over a longer distance than any of the few arrangements that are calculated.", "Measured: band gap 2.21 eV (powder, UV-vis absorption).", "Measured: band gap 2.18 eV (powder, UV-vis diffuse reflectance).", "Measured: density 7.52 g/cm³ (orthorhombic perovskite).", "Measured: density 7.531 g/cm³ (single crystal, X-ray density, X-ray diffraction).", "Measured: formation enthalpy -1370 kJ/mol (compiled experimental thermochemistry).", "Measured: formation enthalpy -1360 kJ/mol (298.15 K, solid-state electrochemical cells and DSC).", "Measured: formation enthalpy -1360 kJ/mol, or -2.82 eV/atom (298.15 K, solid-state electrochemical cells and DSC).", "Measured: saturation moment per atom 0.0098 μB (orthoferrite, in a saturating field, weak ferromagnetic moment of canted antiferromagnet).", "Measured: volume 11.50 Å³/atom (diffraction)."], "structure": {"cell": {"a": 5.619, "b": 7.684, "c": 5.347}, "sites": [["Gd", "4c", 0.0638, 0.25, 0.4831], ["Fe", "4a", 0, 0, 0], ["O", "4c", 0.4653, 0.25, 0.6039], ["O", "8d", 0.1987, 0.554, 0.6967]], "relaxed_in": "r²SCAN+U (U = 2.5 eV on Fe)", "before_relaxation": {"source": "a measured one from the Crystallography Open Database", "space_group": "Pnma", "cell": {"a": 5.609, "b": 7.669, "c": 5.349}, "sites": [["Gd", "4c", 0.0629, 0.25, 0.4846], ["Fe", "4a", 0, 0, 0], ["O", "4c", 0.4569, 0.25, 0.6116], ["O", "8d", 0.1979, 0.5521, 0.696]]}}, "notes_on_the_results": {"notes": ["Through its 8 O, Gd shares faces with 2 Fe, edges with 4 Gd and 4 Fe, and corners with 6 Gd and 2 Fe. Through its 6 O, Fe shares faces with 2 Gd, edges with 4 Gd, and corners with 2 Gd and 6 Fe (Fe–O–Fe 146 to 147°).", "Learned potentials relaxed some other structures of this formula and put them higher, and DFT didn't calculate them, so one may still be lower. The nearest are in space groups P6_3cm and R-3c, and are estimated to lie about 50 and 65 meV per atom higher.", "The relaxed crystal is itself among the listed phases, one from the Materials Project, and the Materials Project or the COD lists a sample in its space group.", "The magnetic order is undecided, since the lowest states are too close to rank with confidence.", "Occupations of the d shells' natural orbitals, out of 1 for each spin, with U = 2.5 eV on Fe: Fe, majority 1.00 × 3, 0.99 × 2 and minority 0.28, 0.27, 0.10, 0.09 × 2.", "The band gap is direct, at the zone-boundary point k = (0, 0.5, 0.5). Here k is in the reciprocal axes of the conventional cell."]}, "run_times": {"relaxation_and_ground_state": ["r²SCAN+U single point, 27 runs (20 atoms, spin-polarised): from 12 s to 33 s (both of those: 36 k-points, light settings) on 4 vCPUs (AMD EPYC), summing to 11 min.", "r²SCAN+U single point, 20 runs (spin-polarised): from 7 s (20 atoms, 36 k-points, light settings) to 56 s (20 atoms, 180 k-points) on 16 vCPUs (AMD EPYC), summing to 4.9 min.", "r²SCAN+U relaxation, 4 runs (20 atoms, spin-polarised): from 10 s (36 k-points, 5 steps) to 63 s (180 k-points, 13 steps) on 16 vCPUs (AMD EPYC), summing to 2.2 min.", "r²SCAN+U search for the lowest filling of the orbitals (20 atoms, 18 k-points, spin-polarised, light settings): 71 s on 4 vCPUs (AMD EPYC).", "r²SCAN+U single point with band energies, 2 runs (20 atoms, 180 k-points, spin-polarised): 36 s (bands at 5 k-points) and 65 s (bands at 102 k-points) on 16 vCPUs (AMD EPYC).", "Together these used 3.1 vCPU-hours."]}}